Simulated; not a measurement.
{"formula": "BiCd4O(BO3)3", "space_group": "Cm", "property": "electric field gradients and quadrupole couplings", "method": {"name": "r²SCAN", "program": "dft", "known_error": "In our tests on 74 crystals, 83 quadrupole couplings of various elements lay typically 10% from the measured ones, and within 25% four times in five, though small ones can be far off."}, "notes": ["The gradients are for atoms at rest. Vzz is the tensor's principal value of largest size. A coupling is the size of eQVzz/h, for the isotope's tabulated quadrupole moment Q (Stone, IAEA, INDC(NDS)-0833, 2021, and for Bi arXiv:2503.19488). A site's number counts its element's sites in the structure's order. The gradients are calculated with harder PAW data than usual, which can change the gradients at elements other than Bi by about a tenth.", "Spin–orbit coupling is left out, which can move the gradients at and beside Bi. In our tests it moved some heavy elements' by next to nothing, and Bi's in Bi₂Se₃ by over half."], "caution": "Some of these results are doubtful; see the notes after them.", "structure": {"cell": {"a": 8.003, "b": 15.795, "c": 3.533, "beta": 99.86}, "sites": [["Bi", "2a", 0.0052, 0, -0.0053], ["Cd", "4b", 0.1482, 0.3854, 0.3417], ["Cd", "4b", 0.272, 0.1814, 0.6478], ["B", "2a", 0.3859, 0, 0.719], ["B", "4b", 0.4583, 0.3012, 0.0948], ["O", "2a", 0.213, 0, 0.5936], ["O", "2a", 0.8183, 0, 0.4242], ["O", "4b", 0.098, 0.1464, 0.0827], ["O", "4b", 0.3008, 0.3229, 0.898], ["O", "4b", 0.4785, 0.2298, 0.3165], ["O", "4b", 0.4696, 0.0763, 0.7789]], "relaxed_in": "r²SCAN", "starting_structure": "a measured one from the Crystallography Open Database"}, "values": {"sites": {"Bi": {"Vzz_1e21_V_per_m2": -17.0, "asymmetry": 0.94, "Vzz_axis": "at 56° to its shortest bond (to O)", "isotope": "209Bi", "quadrupole_coupling_size_MHz": 173, "highest_NQR_line_MHz": 26.6}, "Cd1": {"Vzz_1e21_V_per_m2": -6.6, "asymmetry": 0.89}, "Cd2": {"Vzz_1e21_V_per_m2": -3.69, "asymmetry": 0.18}, "B1": {"Vzz_1e21_V_per_m2": 3.12, "asymmetry": 0.08, "isotope": "11B", "quadrupole_coupling_size_MHz": 3.06, "highest_NQR_line_MHz": 1.53}, "B2": {"Vzz_1e21_V_per_m2": 3.17, "asymmetry": 0.14, "isotope": "11B", "quadrupole_coupling_size_MHz": 3.11, "highest_NQR_line_MHz": 1.56}, "O1": {"Vzz_1e21_V_per_m2": -7.82, "asymmetry": 0.45, "isotope": "17O", "quadrupole_coupling_size_MHz": 4.84, "highest_NQR_line_MHz": 1.4}, "O2": {"Vzz_1e21_V_per_m2": -1.45, "asymmetry": 0.94, "isotope": "17O", "quadrupole_coupling_size_MHz": 0.9, "highest_NQR_line_MHz": 0.24}, "O3": {"Vzz_1e21_V_per_m2": -3.53, "asymmetry": 0.92, "isotope": "17O", "quadrupole_coupling_size_MHz": 2.19, "highest_NQR_line_MHz": 0.587}, "O4": {"Vzz_1e21_V_per_m2": -6.86, "asymmetry": 0.25, "isotope": "17O", "quadrupole_coupling_size_MHz": 4.25, "highest_NQR_line_MHz": 1.26}, "O5": {"Vzz_1e21_V_per_m2": -4.98, "asymmetry": 0.86, "isotope": "17O", "quadrupole_coupling_size_MHz": 3.08, "highest_NQR_line_MHz": 0.835}, "O6": {"Vzz_1e21_V_per_m2": -4.6, "asymmetry": 0.66, "isotope": "17O", "quadrupole_coupling_size_MHz": 2.85, "highest_NQR_line_MHz": 0.798}}}, "ground_state": {"method": "r²SCAN", "program": "dft", "energy_above_hull_meV_per_atom": 3, "magnetic_order": "none"}, "notes_on_the_results": {"notes": ["By Löwdin's projections, Bi's p orbital along the axis of Vzz holds 0.53 electrons, and the two across it 0.50 each on average. These counts move charge from anions to cations, so they compare only between sites with like neighbours, and to about 0.03 electron. In our tests an imbalance of under 0.2 electron followed the gradient poorly.", "Where the asymmetry is near 1, Vzz's sign and axis say little.", "The remaining notes are on the crystal's structure and ground state.", "Without spin–orbit coupling, a wide gap in r²SCAN of an oxide of Bi is typically within about 10% of the measured edge of absorption."]}, "run_times": {"this_property": ["r²SCAN single point with electric field gradients (18 atoms, 192 k-points, 800 eV cutoff): 29 s on 16 vCPUs (AMD EPYC).", "r²SCAN single point (18 atoms, 192 k-points): 16 s on 16 vCPUs (AMD EPYC).", "Together these used 12 vCPU-minutes."]}}